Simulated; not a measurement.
{"formula": "Sb4AsTe7", "space_group": "P-3m1", "property": "Bader charges", "method": {"name": "r²SCAN+rVV10, with Bader's analysis of the density", "program": "our DFT code", "known_error": "In our tests on over 100 crystals, our DFT code's and VASP's mean charges of an element differed by 0.01 e in the median, and by about 0.3 e at most, in perchlorates, where our DFT code's match a calculation with all the electrons."}, "notes": ["Sites are numbered by element in the order of the structure's list, and are given only where an element's atoms differ by 0.05 e or more.", "A Bader charge is not an oxidation state: in a salt it's usually smaller, and in an alloy it also counts how the atoms share the space.", "Our own script averages the atoms' charges, and gives any maximum of the density on a bond between two like atoms of a non-metal or metalloid to those atoms.", "Electrons between the atoms, as in an electride, count as an atom's unless the density has a maximum there.", "The values leave out spin–orbit coupling."], "structure": {"cell": {"a": 4.329, "c": 23.265}, "sites": [["Sb", "2d", "1/3", "2/3", 0.1508], ["Sb", "2d", "1/3", "2/3", 0.4162], ["As", "1a", 0, 0, 0], ["Te", "1b", 0, 0, 0.5], ["Te", "2c", 0, 0, 0.2215], ["Te", "2d", "1/3", "2/3", 0.6561], ["Te", "2d", "1/3", "2/3", 0.9322]], "relaxed_in": "r²SCAN+rVV10", "starting_structure": "a calculated one from the Alexandria database"}, "values": {"mean_charges_e": {"Sb": 0.55, "As": 0.09, "Te": -0.33}, "charges_of_unlike_sites_e": {"Sb1": 0.52, "Sb2": 0.58, "Te1": -0.49, "Te2": -0.31, "Te3": -0.35, "Te4": -0.24}, "mean_basin_volumes_Å3": {"Sb": 26.1, "As": 22.2, "Te": 35.8}}, "ground_state": {"method": "r²SCAN+rVV10", "program": "our DFT code", "energy_above_hull_meV_per_atom": 47, "magnetic_order": "none"}, "run_times": {"this_property": ["Our DFT code, r²SCAN+rVV10 single point with Bader charges (12 atoms, 288 k-points): 14 s on 16 vCPUs (AMD EPYC)."]}}